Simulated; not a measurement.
{"formula": "RbLiSO4", "space_group": "P2_1/c", "property": "refractive index and optical absorption", "method": {"name": "r²SCAN by independent particles, moved to HSE06's gap, without excitons, local fields, phonons or spin–orbit coupling", "program": "dft", "known_error": "In our tests on 54 crystals with direct gaps over 1.2 eV, it missed the refractive index measured below the gap by 3% on average, while Abbe numbers were about a quarter too high, and absorption near the edge was often only half the measured."}, "notes": ["The onsets share the error of HSE06's gap. In our tests on 19 crystals other than halides to which it gave over 6 eV, HSE06 missed the measured gap, mostly an edge of absorption, by 0.65 eV on average, and was usually too narrow.", "The remaining notes are on the crystal's structure and ground state.", "The gap in r²SCAN is typically 20 to 30% too narrow, by our tests."], "structure": {"cell": {"a": 5.278, "b": 8.757, "c": 10.483, "beta": 119.88}, "sites": [["Rb", "4e", 0.0035, 0.0054, 0.2705], ["Li", "4e", 0.3343, 0.6804, 0.591], ["S", "4e", 0.3293, 0.2051, 0.076], ["O", "4e", 0.0444, 0.2353, 0.5503], ["O", "4e", 0.335, 0.0375, 0.0908], ["O", "4e", 0.3673, 0.2476, 0.9495], ["O", "4e", 0.4295, 0.7279, 0.788]], "relaxed_in": "r²SCAN", "starting_structure": "a measured one from the Crystallography Open Database"}, "values": {"refractive_index_at_long_wavelengths": 1.52, "electronic_permittivity": 2.31, "refractive_index_at_589_nm": 1.53, "birefringence_at_long_wavelengths": 0.006, "birefringence_at_589_nm": 0.007, "abbe_number": 86, "onset_of_direct_absorption_at_1_per_μm_eV": 8.49, "onset_above_band_gap_eV": 1.28, "onset_of_direct_absorption_at_10_per_μm_eV": 9.25, "direct_absorption_at_589_nm_per_μm": 0, "efficiency_of_an_ideal_solar_cell_0.5_μm_thick_by_direct_absorption_percent": 0.0}, "ground_state": {"method": "r²SCAN", "program": "dft", "energy_above_hull_meV_per_atom": 0, "magnetic_order": "none"}, "notes_on_the_results": {"notes": ["Every transition is moved up by 1.11 eV, which makes the least direct gap 7.27 eV, as in HSE06. The band gap in HSE06 is 7.21 eV, and without phonons nothing is absorbed between the two.", "The transition across r²SCAN's least direct gap, at Γ, is weak: its Kane energy 2|p|²/m is 0.01 eV, as a mean over polarisations. The first transition at that point whose mean Kane energy is 1 eV or more lies 1.79 eV higher.", "Direct absorption that is under 1 per μm, but can still matter in a thick piece, begins at the least direct gap of 7.27 eV.", "Some polarisation reaches 1 per μm at 8.33 eV, and at 9.02 eV all of them do, a spread of 0.69 eV. The first polarisation lies along b and the last at 26° from a, 90° apart.", "Up to 14 eV, the mean ε₂, smoothed, has peaks of 2.2 at 10.5 eV and 2.8 at 11.7 eV."]}, "run_times": {"this_property": ["HSE06 single point with band energies (28 atoms, 18 k-points, bands at 6 k-points): 32 s on 16 vCPUs (AMD EPYC).", "r²SCAN single point with independent-particle optics, 2 runs (28 atoms, 54 k-points): 15 s (1 k-point for the optics, 60 empty bands) and 3.9 min (94 empty bands) on 16 vCPUs (AMD EPYC).", "Together these used 75 vCPU-minutes."]}}